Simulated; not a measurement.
{"formula": "Ni4GaP", "space_group": "Pmc2_1", "property": "Bader charges", "method": {"name": "r²SCAN, with Bader's analysis of the density", "program": "our DFT code", "known_error": "In our tests on over 100 crystals, our DFT code's and VASP's mean charges of an element differed by 0.01 e in the median, and by about 0.3 e at most, in perchlorates, where our DFT code's match a calculation with all the electrons."}, "notes": ["Sites are numbered by element in the order of the structure's list, and are given only where an element's atoms differ by 0.05 e or more.", "A Bader charge is not an oxidation state: in a salt it's usually smaller, and in an alloy it also counts how the atoms share the space.", "Our own script averages the atoms' charges, and gives any maximum of the density on a bond between two like atoms of a non-metal or metalloid to those atoms.", "Electrons between the atoms, as in an electride, count as an atom's unless the density has a maximum there."], "values": {"mean_charges_e": {"Ni": 0.03, "Ga": 0.23, "P": -0.34}, "charges_of_unlike_sites_e": {"Ni1": 0.23, "Ni2": -0.08, "Ni3": -0.06, "Ni4": 0.02}, "mean_basin_volumes_Å3": {"Ni": 11.0, "Ga": 12.0, "P": 12.5}}, "structure": {"cell": {"a": 3.455, "b": 6.873, "c": 5.753}, "sites": [["Ni", "2a", 0, 0.0821, 0], ["Ni", "2a", 0, 0.2912, 0.3815], ["Ni", "2b", 0.5, 0.1687, 0.6602], ["Ni", "2b", 0.5, 0.4074, 0.08], ["Ga", "2a", 0, 0.3841, 0.7799], ["P", "2b", 0.5, 0.1234, 0.2767]], "relaxed_in": "r²SCAN", "starting_structure": "a calculated one, made by putting other elements into a structure from the Materials Project or the Crystallography Open Database and relaxing it with the learned potential PET-OMat"}, "ground_state": {"method": "r²SCAN", "program": "our DFT code", "energy_above_hull_meV_per_atom": 53, "magnetic_order": "none"}, "run_times": {"this_property": ["Our DFT code, r²SCAN single point with Bader charges (12 atoms, 600 k-points): 98 s on 4 vCPUs (AMD EPYC)."]}}